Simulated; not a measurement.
{"subject": "Segregation of H as an interstitial to the Σ5 (310)[001] symmetric tilt boundary of CuAl2 (θ phase)", "series": ["Guests as interstitials at the Σ5 (310)[001] symmetric tilt boundary of CuAl2 (θ phase), in which the guest changes", "H as an interstitial at the grain boundaries of CuAl2 (θ phase), in which the boundary changes"], "method": "Plane-wave PAW r²SCAN, at a cutoff of 510 eV, with no spin–orbit coupling, zero-point energy or entropy. The periodic cell has 168 sites and one guest for every 0.91 nm² of the boundary, 9.6 Å from its images. Its size is fixed, and its second boundary, whose atoms are held, is 13.4 Å away. The learned potential PET-MAD proposed forms at the boundary from 66 starts. r²SCAN relaxed 8 of those forms, mostly the likeliest to be lowest. The perfect crystal, in a cell of 96 sites, was searched likewise. Throughout, the perfect crystal included, the guest is an added atom. It may prefer another sort of site, which isn't compared here. A guest beside a vacancy wasn't tried, and a large one may lie lower there. Relaxations ran to 0.015 eV/Å, looser than the program's default, on 4 k-points with a Gaussian smearing of 0.25 eV. Each energy is a single point on 23 k-points, at a smearing of 0.15 eV, with a search for lower electronic states, extrapolated to no smearing. In those the program solves a few k-points and interpolates to the rest, which isn't its default, and the search's trials take a coarser mesh. The other cells' meshes are about as dense. The other methods are such single points on r²SCAN's lowest structures, scaled to their own volume of CuAl2: PBEsol (480 eV, lengths × 1.0011) and RPBE (480 eV, lengths × 1.0199). Neighbours are an element's atoms up to 1.25 times as far as its nearest. A Bader charge is left out where the program warned that the basins are ill-defined. A segregation energy is a form's energy less that of the guest's lowest form in the perfect crystal, so a negative one means that the boundary binds it. Whether the guest would dissolve or precipitate isn't tested.", "known_errors": "In our tests on 6 cases in conducting compounds, twice the area moved the lowest segregation energy by 0.03 eV on average (3% of the mean size, and at most 0.05 eV), and the change in the work of separation by 0.02 eV on average (2% of the mean size, and at most 0.03 eV). Harder searches on other potentials found a form over 0.05 eV lower, in the bulk or at the boundary, in 1 of 20 random cases, and on the faces in 1 of 20. The wider cells were of NiAl, RuAl and TiN, the searches were in those, ZrN and TaN, and neither had a silicide or an antisite. An added guest in a conducting compound has many forms. ", "lab_check": "Too few measurements could be compared to pass or fail our segregation energies in conducting compounds. Against the only one, a loosely measured free energy in NiAl, r²SCAN bound the guest too strongly, by 438% of the measured size.", "clean_boundary": {"method": "r²SCAN", "crystal": "θ phase", "sigma": 5, "disorientation_deg": 36.87, "energy_J_m2": 0.273, "excess_volume_A": 0.07, "work_of_separation_J_m2": 2.49, "roomiest_hole_radius_A": 1.96, "roomiest_hole_radius_in_the_bulk_A": 1.85, "repeat_in_coincidence_cells": 1, "found_by": "A search of 829 trials on interatomic potentials, ranked by the learned PET-MAD, varied the grains' slide, the boundary's number of atoms and its repeat, at the crystal's composition. r²SCAN relaxed the lowest candidates, and this is the lowest of those that ended soundly, or the simplest that ties with it."}, "in_the_perfect_crystal": [{"form": "interstitial", "r²SCAN": {"nearest_site_of_the_clean_cell_A": 1.35, "guest_to_neighbours_A": {"Al": [1.64, 1.64]}, "guest_Voronoi_volume_A3": 11.4, "largest_move_of_the_host_A": 0.28, "guest_Bader_charge_e": -0.94}}, {"form": "interstitial", "r²SCAN": {"nearest_site_of_the_clean_cell_A": 1.49, "guest_to_neighbours_A": {"Cu": [1.65], "Al": [1.74, 1.75]}, "guest_Voronoi_volume_A3": 9.3, "largest_move_of_the_host_A": 0.25, "above_the_lowest_eV": 0.48}}], "at_the_boundary": [{"form": "interstitial, 0.9 Å from the plane", "such_places_per_nm2": 4.39, "r²SCAN": {"nearest_site_of_the_clean_cell_A": 1.36, "guest_to_neighbours_A": {"Al": [1.71, 1.73]}, "guest_Voronoi_volume_A3": 12.0, "largest_move_of_the_host_A": 0.58, "guest_Bader_charge_e": -0.9, "segregation_energy_eV": 0.03}}, {"form": "interstitial, 2.8 Å from the plane", "such_places_per_nm2": 8.78, "r²SCAN": {"nearest_site_of_the_clean_cell_A": 1.45, "guest_to_neighbours_A": {"Al": [1.66, 1.66]}, "guest_Voronoi_volume_A3": 11.3, "largest_move_of_the_host_A": 0.22, "guest_Bader_charge_e": -0.98, "segregation_energy_eV": 0.04}}, {"form": "interstitial, 2.9 Å from the plane", "such_places_per_nm2": 8.78, "r²SCAN": {"nearest_site_of_the_clean_cell_A": 1.44, "guest_to_neighbours_A": {"Al": [1.67, 1.67]}, "guest_Voronoi_volume_A3": 11.1, "largest_move_of_the_host_A": 0.24, "guest_Bader_charge_e": -0.97, "segregation_energy_eV": 0.05}}, {"form": "interstitial, 0.8 Å from the plane", "such_places_per_nm2": 8.78, "r²SCAN": {"nearest_site_of_the_clean_cell_A": 1.25, "guest_to_neighbours_A": {"Cu": [1.79], "Al": [1.81, 1.85]}, "guest_Voronoi_volume_A3": 10.6, "largest_move_of_the_host_A": 0.66, "guest_Bader_charge_e": -0.82, "segregation_energy_eV": 0.29}}, {"form": "interstitial, 1.5 Å from the plane", "such_places_per_nm2": 4.39, "r²SCAN": {"nearest_site_of_the_clean_cell_A": 1.59, "guest_to_neighbours_A": {"Cu": [1.69, 1.69], "Al": [2.11, 2.28]}, "guest_Voronoi_volume_A3": 10.2, "largest_move_of_the_host_A": 0.52, "segregation_energy_eV": 0.31}}, {"form": "interstitial, 1.1 Å from the plane", "such_places_per_nm2": 8.78, "r²SCAN": {"nearest_site_of_the_clean_cell_A": 1.54, "guest_to_neighbours_A": {"Cu": [1.64], "Al": [1.79, 1.82]}, "guest_Voronoi_volume_A3": 10.1, "largest_move_of_the_host_A": 0.29, "guest_Bader_charge_e": -0.77, "segregation_energy_eV": 0.36}}], "lowest_form": {"segregation_energy_eV": {"r²SCAN": 0.03, "PBEsol": 0.0, "RPBE": 0.04}, "agreement": "In r²SCAN, PBEsol and RPBE the value is within 0.05 eV of zero."}, "cohesion": {"method": "The cell is parted at a cut whose work is within 3% of the least that was found for the clean boundary, by 13 Å of vacuum, with a dipole correction, and relaxed. The change in the work of separation is the guest's energy on the faces less that in its lowest form at the boundary (Rice and Wang's measure), so a positive one strengthens it and a negative one embrittles it. This is ideal brittle parting, with no plasticity, and it matters only as far as the guest gathers there. r²SCAN relaxed 6 of the potential's forms on the faces.", "lab_check": "Too few measurements could be compared to pass or fail our changes to cohesion in conducting compounds. r²SCAN had the right sign for 0 of 2 guests that mechanical tests find to strengthen NiAl's boundaries, or for 2 of 2 with the guest left where the cut finds it. No other compound was checked.", "with_the_guest_in_its_lowest_form_on_or_just_under_either_face": {"form": "added, 0.9 Å beyond the outermost plane of a face that ends in Al and Cu", "r²SCAN": {"guest_to_neighbours_A": {"Cu": [1.63, 1.63]}, "largest_move_of_the_host_A": 0.11, "guest_Bader_charge_e": -0.29, "change_in_work_function_eV": 0.04, "segregation_energy_eV": -0.75}, "change_in_work_of_separation_eV_per_guest": {"r²SCAN": -0.78, "PBEsol": -0.73, "RPBE": -0.65}, "at_this_coverage": {"r²SCAN": {"J_m2": -0.14, "percent_of_the_clean_work": -5.5}}, "agreement": "The methods agree on the sign. In r²SCAN, PBEsol and RPBE it lowers the work of separation of the boundary. They span 0.13 eV, or 17% of the largest."}, "with_the_guest_left_where_that_cut_finds_it": {"form": "added, 1.4 Å beyond the outermost plane of a face that ends in Al and Cu", "r²SCAN": {"guest_to_neighbours_A": {"Al": [1.6]}, "largest_move_of_the_host_A": 0.29, "guest_Bader_charge_e": -0.73, "change_in_work_function_eV": 0.17, "segregation_energy_eV": -0.58}, "change_in_work_of_separation_eV_per_guest": {"r²SCAN": -0.61, "PBEsol": -0.48, "RPBE": -0.58}, "at_this_coverage": {"r²SCAN": {"J_m2": -0.11, "percent_of_the_clean_work": -4.3}}, "agreement": "The methods agree on the sign. In r²SCAN, PBEsol and RPBE it lowers the work of this parting, which isn't the easiest. They span 0.13 eV, or 21% of the largest."}}, "structure": {"about": "The lowest form at the boundary, relaxed in r²SCAN, in Å, from the guest outwards. The boundary is normal to z.", "cell": [[9.599, 0.0, 0.0], [-2.4, 9.489, 0.0], [0.0, 0.0, 26.702]], "atoms": "H 0.00 0.00 0.00; Al 0.00 -1.59 -0.63; Al -0.01 0.83 1.52; Al -2.42 0.41 -1.35; Al 2.43 0.41 -1.35; Al 2.46 -0.98 0.96; Al -2.46 -0.97 0.95; Al 0.00 1.06 -2.67; Al 0.00 -1.63 2.59; Cu 1.18 2.63 -1.07; Cu -1.18 2.63 -1.08; Al 2.34 2.03 0.93; Al -2.34 2.04 0.93; Cu -1.20 -1.21 -2.84; Cu 1.20 -1.21 -2.84; Cu -1.21 -3.19 0.95; Cu 1.21 -3.19 0.95; Al 2.42 -2.87 -1.30; Al -2.43 -2.87 -1.30; Al -0.01 3.91 0.93; Al -2.39 0.39 3.25; Al 2.38 0.38 3.26; Cu 1.18 2.61 2.97; Cu -1.19 2.62 2.97; Cu 3.63 2.61 -1.02; Cu -3.63 2.61 -1.02; Al 0.00 -3.45 -3.13; Al 0.00 1.02 4.60; Al 0.00 -4.70 -0.68; Cu -3.60 -1.21 -2.85; Cu 3.61 -1.21 -2.85; Cu -3.61 -3.22 0.96; Cu 3.59 -3.23 0.96; Al -2.40 2.86 -3.27; Al 2.41 -2.91 3.23; Al 2.41 2.86 -3.27; Al 0.01 4.25 -2.59; Al -2.42 -2.91 3.22; Al -4.80 0.99 0.97; Al 4.80 -1.46 -0.57; Al -2.38 0.42 -4.43; Al 2.41 0.42 -4.43; Cu -1.21 -1.25 4.79; Cu 1.20 -1.24 4.79; Al 0.01 -0.93 -5.10; Cu 3.62 2.57 2.91; Cu -3.63 2.57 2.91; Al -0.01 -4.70 2.59; Al 0.01 2.28 -5.06; Al -4.80 1.05 -2.66; Al 4.80 -1.49 2.48; Al -2.39 -2.73 -4.52; Al 2.40 -2.73 -4.52; Cu -3.61 -1.23 4.75; Cu 3.61 -1.23 4.75; Al 0.00 -3.48 5.05; Al 0.00 4.22 4.50; Al -4.80 3.96 0.95; Al 2.41 2.84 5.18; Al -2.41 2.83 5.18; Al 4.80 -3.45 -3.14; Cu -1.19 4.52 -4.79; Cu 1.21 4.53 -4.80; Al -4.80 1.04 4.58; Al 4.80 -4.70 -0.69; Al -2.39 0.40 6.35; Al 2.41 0.40 6.35; Cu -1.18 0.70 -6.67; Cu 1.22 0.69 -6.67; Al -4.80 4.23 -2.57; Al 4.81 -0.94 -5.11; Al 0.01 -0.96 7.04; Al 0.02 -3.33 -6.35; Al 4.80 -4.71 2.60; Al -4.79 2.27 -5.04; Al 0.01 2.26 6.97; Al -2.41 -2.76 6.44; Al 2.41 -2.76 6.44; Al -2.38 2.94 -6.40; Al 2.42 2.94 -6.40; Al -2.38 -1.54 -6.94; Cu -3.59 4.52 -4.79; Cu 3.61 4.52 -4.79; Al 2.42 -1.54 -6.94; Cu -3.58 0.70 -6.66; Cu 3.62 0.70 -6.66; Al 4.80 -3.47 5.04; Al -4.80 4.19 4.47; Cu -1.20 4.49 6.71; Cu 1.21 4.50 6.70; Al 0.03 -0.83 -8.32; Al 0.03 2.36 -8.18; Al 4.81 -0.96 7.02; Al 4.82 -3.34 -6.35; Cu -1.18 0.68 8.58; Cu 1.22 0.68 8.58; Al -4.79 2.25 6.96; Al -2.38 -4.69 -7.02; Al 2.41 -4.69 -7.03; Cu -3.59 4.50 6.70; Cu 3.61 4.50 6.69; Al 0.02 -3.36 8.27; Al -2.39 2.92 8.31; Al 2.42 2.92 8.31; Cu -1.17 -3.07 -8.61; Cu 1.22 -3.06 -8.61; Al -2.38 0.97 -8.88; Al 2.43 0.97 -8.88; Al -2.37 -1.56 8.85; Al 2.42 -1.56 8.85; Cu -3.58 0.67 8.58; Cu 3.62 0.68 8.58; Al 4.83 -0.83 -8.32; Al -4.77 2.36 -8.18; Cu -3.58 -3.06 -8.61; Cu 3.63 -3.06 -8.61; Al -2.37 4.16 -8.78; Al 2.43 4.16 -8.78; Al 4.82 -3.36 8.26; Al 0.02 -0.84 10.23; Al 0.03 2.35 10.09; Al -2.39 -4.71 8.93; Al 2.42 -4.71 8.94; Al -2.37 -1.41 -10.15; Al 2.43 -1.41 -10.15; Al 0.03 0.41 -10.76; Cu -1.20 2.60 -10.41; Cu 1.26 2.60 -10.41; Cu -1.17 -3.08 10.52; Cu 1.22 -3.07 10.52; Al -2.38 0.97 10.79; Al 2.43 0.97 10.79; Al 0.03 -2.83 -10.88; Cu -3.54 2.60 -10.41; Cu 3.60 2.60 -10.41; Al 4.82 -0.84 10.23; Al -2.37 -4.68 -10.12; Al -4.77 2.35 10.09; Al 2.43 -4.68 -10.12; Cu -3.58 -3.07 10.52; Cu 3.63 -3.07 10.52; Al -2.37 4.16 10.69; Al 2.43 4.16 10.69; Al -4.77 0.41 -10.76; Al 4.83 -2.83 -10.88; Al -2.37 -1.42 12.06; Al 2.43 -1.42 12.06; Cu -1.17 -1.09 -12.40; Cu 1.23 -1.09 -12.40; Cu -1.20 2.60 12.32; Cu 1.26 2.60 12.32; Al 0.03 0.41 12.67; Al -2.37 1.25 -12.40; Al 2.43 1.25 -12.40; Al 0.03 3.09 -12.40; Cu -3.57 -1.09 -12.40; Cu 3.63 -1.09 -12.40; Al -2.37 -3.33 -12.40; Al 2.43 -3.33 -12.40; Cu -3.54 2.60 12.32; Cu 3.60 2.60 12.32; Al 0.03 -2.83 12.79; Al -2.37 -4.69 12.04; Al 2.43 -4.69 12.04; Al -2.37 4.24 -12.40; Al 2.43 4.24 -12.40; Al -4.77 0.41 12.67; Al -4.77 3.09 -12.40; Al 4.83 -2.83 12.79"}, "run_times": ["relaxations with the learned potential PET-MAD, which propose the guest's sites, 4 runs (96 to 168 atoms): 156 to 288 s each on 16 vCPUs (AMD EPYC).", "r²SCAN relaxation, 17 runs (96 to 169 atoms): 94 to 1,633 s each on 8 vCPUs (AMD EPYC, Intel Xeon).", "r²SCAN single point, with a search for lower electronic states, in the DFT code, 3 runs (96 to 97 atoms): 359 to 418 s each on 8 vCPUs (AMD EPYC).", "PBEsol stresses of the perfect crystal, for its lattice, in the DFT code (6 atoms): 51 s on 16 vCPUs (AMD EPYC).", "PBEsol single point, with a search for lower electronic states, in the DFT code, 2 runs (96 to 97 atoms): 186 to 230 s each on 8 vCPUs (AMD EPYC, Intel Xeon).", "RPBE stresses of the perfect crystal, for its lattice, in the DFT code (6 atoms): 49 s on 16 vCPUs (AMD EPYC).", "RPBE single point, with a search for lower electronic states, in the DFT code, 2 runs (96 to 97 atoms): 233 to 235 s each on 8 vCPUs (AMD EPYC).", "r²SCAN single point, with a search for lower electronic states, in the DFT code, 7 runs (168 to 169 atoms): 549 to 1,059 s each on 16 vCPUs (AMD EPYC, AMD EPYC 9755, Intel Xeon).", "PBEsol single point, with a search for lower electronic states, in the DFT code, 5 runs (168 to 169 atoms): 306 to 1,159 s each on 16 vCPUs (AMD EPYC, Intel Xeon).", "RPBE single point, with a search for lower electronic states, in the DFT code, 2 runs (168 to 169 atoms): 562 to 778 s each on 16 vCPUs (AMD EPYC, Intel Xeon).", "r²SCAN relaxation, 9 runs (168 to 169 atoms): 130 to 346 s each on 16 vCPUs (AMD EPYC, Intel Xeon).", "r²SCAN single point, with a search for lower electronic states, in the DFT code, in which at least one calculation stopped for want of memory, 3 runs: 77 to 383 s each on 16 vCPUs (AMD EPYC, Intel Xeon).", "r²SCAN single point, with a search for lower electronic states, in the DFT code, 3 runs (168 to 169 atoms): 897 to 1,495 s each on 32 vCPUs (Intel Xeon).", "RPBE single point, with a search for lower electronic states, in the DFT code, in which at least one calculation stopped for want of memory, 3 runs: 81 to 346 s each on 16 vCPUs (AMD EPYC, Intel Xeon).", "RPBE single point, with a search for lower electronic states, in the DFT code, 3 runs (168 to 169 atoms): 304 to 1,387 s each on 32 vCPUs (Intel Xeon)."]}